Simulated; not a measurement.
{"formula": "LaPdCu4", "space_group": "F-43m", "property": "Bader charges", "method": {"name": "r²SCAN, with Bader's analysis of the density", "program": "our DFT code", "known_error": "In our tests on over 100 crystals, our DFT code's and VASP's mean charges of an element differed by 0.01 e in the median, and by about 0.3 e at most, in perchlorates, where our DFT code's match a calculation with all the electrons."}, "notes": ["A Bader charge is not an oxidation state: in a salt it's usually smaller, and in an alloy it also counts how the atoms share the space.", "Our own script averages the atoms' charges, and gives any maximum of the density on a bond between two like atoms of a non-metal or metalloid to those atoms.", "Electrons between the atoms, as in an electride, count as an atom's unless the density has a maximum there."], "caution": "The crystal's structure or ground state is in some doubt; see the notes after the results.", "values": {"mean_charges_e": {"La": 1.4, "Pd": -0.63, "Cu": -0.19}, "mean_basin_volumes_Å3": {"La": 18.8, "Pd": 19.7, "Cu": 13.4}}, "structure": {"cell": {"a": 7.173}, "sites": [["La", "4a", 0, 0, 0], ["Pd", "4c", 0.25, 0.25, 0.25], ["Cu", "16e", 0.6232, 0.6232, 0.6232]], "relaxed_in": "r²SCAN", "starting_structure": "a calculated one from the Alexandria database"}, "ground_state": {"method": "r²SCAN", "program": "our DFT code", "energy_above_hull_meV_per_atom": 57, "magnetic_order": "none"}, "notes_on_the_results": {"notes": ["The remaining notes are on the crystal's structure and ground state.", "The crystal lies 57 meV per atom above another structure of this formula, one from our own calculations in space group Cmmm."]}, "run_times": {"this_property": ["Our DFT code, r²SCAN single point with Bader charges (6 atoms, 1,024 k-points): 16 s on 4 vCPUs (Intel Xeon)."]}}